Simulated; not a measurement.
{"formula": "C10H8HgI2N2S2", "space_group": "C2/c", "property": "refractive index and optical absorption", "method": {"name": "r²SCAN+rVV10 by independent particles, moved to HSE06's gap, without excitons, local fields, phonons or spin–orbit coupling", "program": "dft", "known_error": "In our tests on 54 crystals with direct gaps over 1.2 eV, it missed the refractive index measured below the gap by 3% on average, while Abbe numbers were about a quarter too high, and absorption near the edge was often only half the measured."}, "notes": ["Local fields would lower the index and the absorption most for light polarised perpendicular to its chains. If p, d or f levels of Hg and I form a band edge, spin–orbit coupling mixes them, which can brighten a weak or forbidden transition, though not one that parity forbids, and can shrink the spread between polarisations.", "The onsets share the error of HSE06's gap. In our tests on 150 semiconductors to which it gave 1 to 4 eV, HSE06 missed the measured gap by 0.3 eV on average, and was up to about 1 eV too narrow in ionic ones.", "Coordinates of k are in the reciprocal axes of the conventional cell.", "The remaining notes are on the crystal's structure and ground state.", "The gap in r²SCAN+rVV10 is typically 20 to 30% too narrow, by our tests.", "With spin–orbit coupling a gap in r²SCAN+rVV10 is usually too narrow, so it needn't be nearer the real one than the gap without."], "caution": "Some of these results are doubtful; see the notes after them.", "values": {"refractive_index_at_long_wavelengths": 1.93, "electronic_permittivity": 3.71, "refractive_index_at_589_nm": 2.0, "refractive_index_at_589_nm_by_polarisation": {"at 25° from c": 1.89, "along b": 1.9, "at 20° from a": 2.19}, "birefringence_at_long_wavelengths": 0.257, "birefringence_at_589_nm": 0.294, "abbe_number": 17, "onset_of_direct_absorption_at_1_per_μm_eV": 3.99, "onset_above_band_gap_eV": 0.02, "onset_of_direct_absorption_at_10_per_μm_eV": 4.03, "direct_absorption_at_589_nm_per_μm": 0, "efficiency_of_an_ideal_solar_cell_0.5_μm_thick_by_direct_absorption_percent": 0.0}, "structure": {"cell": {"a": 14.015, "b": 10.033, "c": 10.945, "beta": 94.83}, "sites": [["N", "8f", 0.0247, 0.1817, 0.4146], ["H", "8f", 0.0978, 0.3113, 0.8633], ["H", "8f", 0.1082, 0.1406, 0.0266], ["H", "8f", 0.1595, 0.2357, 0.3691], ["H", "8f", 0.1814, 0.4144, 0.5256], ["Hg", "4e", 0, 0.0165, 0.25], ["C", "8f", 0.0392, 0.2991, 0.9207], ["C", "8f", 0.0427, 0.3776, 0.5942], ["C", "8f", 0.045, 0.2032, 0.0119], ["C", "8f", 0.1038, 0.2566, 0.4298], ["C", "8f", 0.116, 0.356, 0.5174], ["S", "8f", 0.0608, 0.5044, 0.706], ["I", "8f", 0.1844, 0.048, 0.733]], "relaxed_in": "r²SCAN+rVV10", "starting_structure": "a measured one from the Crystallography Open Database"}, "ground_state": {"method": "r²SCAN+rVV10", "program": "dft", "energy_above_hull_meV_per_atom": 251, "magnetic_order": "none"}, "notes_on_the_results": {"notes": ["Every transition is moved up by 0.75 eV, which makes the least direct gap 3.99 eV, as in HSE06. The band gap in HSE06 is 3.97 eV, and without phonons nothing is absorbed between the two.", "The transition across r²SCAN+rVV10's least direct gap, at a point near k = (0.36, 0.02, −0.01), is weak: its Kane energy 2|p|²/m is 0.20 eV, as a mean over polarisations. The first transition at that point whose mean Kane energy is 1 eV or more lies 0.09 eV higher. But absorption is strong just above that gap, so the transition across the least direct gap doesn't describe the edge.", "Some polarisation reaches 1 per μm at 3.99 eV, and at 4.12 eV all of them do, a spread of 0.13 eV. The first polarisation lies at 5° from a and the last nearly perpendicular to the ab plane, 90° apart.", "Up to 11 eV, the mean ε₂, smoothed by 0.1 eV, has peaks of 5.9 at 5.4 eV and 4.7 at 7.8 eV.", "Spin–orbit coupling, which is left out, narrows the least direct gap by 0.15 eV, and may move the onsets by as much."]}, "run_times": {"this_property": ["HSE06 single point with band energies (50 atoms, 9 k-points, bands at 9 k-points): 61 s on 16 vCPUs (AMD EPYC).", "r²SCAN+rVV10 single point with independent-particle optics (50 atoms, 24 k-points, 12-point k-mesh for the optics, 283 bands, k·p interpolation between the k-points): 52 s on 16 vCPUs (AMD EPYC).", "r²SCAN+rVV10 single point with independent-particle optics (50 atoms, 24 k-points, 1 k-point for the optics, 81 empty bands): 34 s on 16 vCPUs (AMD EPYC).", "Together these used 39 vCPU-minutes."]}}